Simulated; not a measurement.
{"formula": "La2Zn2O5", "space_group": "Pnma", "property": "point defect", "of": {"defect": "interstitial La"}, "method": {"name": "HSE06 supercell at one k-point, with the atoms held where r²SCAN left them after a search in PBEsol, and corrected for its size", "program": "VASP 6.6.1, with our DFT code for the band gap and the permittivities, and pydefect 0.10.1 for the correction"}, "notes": ["Charges from +3 to +1 were calculated, in a supercell of 144 atoms whose images lie 11.4 Å apart. There, at one mean-value k-point, away from Γ, VASP relaxed seven defect structures with PBEsol, and then, with r²SCAN, the best at each charge that the defect held. A relaxation stops, often at its first step in the second functional, once it is predicted to gain under 4 meV more in the first or 8 meV in the second, and that gain is counted. One that runs out of steps may have up to 50 meV left. The size correction (after Kumagai and Oba) uses a static permittivity of 23 to 27 by axis.", "Where La has a partly filled d or f shell, its levels are less sure, since its structures and spins come from semilocal functionals, and a hybrid too can misplace such a shell.", "Each charge's spin was chosen at a k-point that splits degenerate levels, and in PBEsol unless another came close there, so a higher one may be the true one. Only its likeliest places were calculated, so a lower one may have been missed. Only the nearest neighbours are listed, so longer bonds may be left out.", "The remaining notes are on the crystal's structure and ground state.", "The gap of an oxide of Zn, Cd, In or tetravalent Sn in r²SCAN is often half the real one."], "caution": "Some of these results are doubtful; see the notes after them.", "values": {"host_band_gap_eV": 3.4, "stable_charges": null, "transition_levels": [{"charges": "+3/+2", "above_valence_band_eV": 3.05, "below_conduction_band_eV": 0.35}, {"charges": "+2/+1", "above_valence_band_eV": null, "below_conduction_band_eV": null}, {"charges": "+1/0", "above_valence_band_eV": null, "below_conduction_band_eV": null}]}, "structure": {"cell": {"a": 5.545, "b": 15.868, "c": 5.682}, "sites": [["La", "8d", 0.0288, 0.1133, 0.4882], ["Zn", "4a", 0, 0, 0], ["Zn", "4c", 0.0439, 0.25, 0.9487], ["O", "4c", 0.399, 0.25, 0.8775], ["O", "8d", 0.0353, 0.6415, 0.9189], ["O", "8d", 0.2143, 0.5174, 0.2878]], "relaxed_in": "r²SCAN", "starting_structure": "a calculated one from the Alexandria database"}, "ground_state": {"method": "r²SCAN", "program": "our DFT code", "energy_above_hull_meV_per_atom": 52, "magnetic_order": "none"}, "notes_on_the_results": {"notes": ["VASP then ran HSE06 on two of the defect's structures and on the perfect cell, with the atoms held. Those are the states that were stable in r²SCAN or might become so, with any other spin that lay lowest in PBEsol but that neither of the two could hold, and the hybrid hasn't tested any other charge. The valence-band top is the perfect cell's highest level, moved by r²SCAN's step from its k-point to the true top, and the gap of 3.4 eV is HSE06's by our DFT code.", "As the Fermi level rises through the gap, the defect's charge seems to go from +3 to +2, then +1, then 0. (+3/+2) lies 3.05 eV above the valence-band top and 0.35 eV below the conduction-band bottom. (+2/+1) isn't settled: at a charge of +1, a further electron may well be held like the one before it, but this method can't show by how much. (+1/0) isn't settled: at a charge of +1, a further electron may well be held like the one before it, but this method can't show by how much. It isn't known whether the defect can turn negative.", "Counting from the valence-band top, the study from r²SCAN's energies, in the same gap, has (+3/+2) at 2.77 eV; (+2/+1) not settled; (+1/0) not settled. That study's energy at a charge of +2 isn't plain r²SCAN's, whose self-interaction tends to spread a carrier. The trapped electron's energy is taken from its orbital, as calculated in the same structure without that carrier. Not all of that study's levels are settled.", "At a charge of +3, it has 6 O at 2.30 to 2.52 Å, and one Zn atom has moved 1.2 Å away from it. At a charge of +2, with one unpaired electron and 37% of the atoms' spin on one Zn, it has 6 O at 2.26 to 2.55 Å, and one Zn atom has moved 1.4 Å away from it.", "With self-interaction taken out, the study in r²SCAN traps an electron 0.62 eV from the conduction-band bottom, at a charge of +2. Methods can differ by half an eV or more on such a carrier, even on one structure.", "HSE06 often makes so wide a gap too narrow, by a few tenths of an eV or, in the widest, by over 2 eV, so levels may lie further from one edge or both than is given, and one just inside the true gap may be missed."], "on_the_method": {"known_error": "This sort of defect wasn't checked systematically, but donors' levels deeper than 0.1 eV were 0.3 eV from measured ones on average, and anion vacancies' 0.5 eV."}}, "run_times": {"this_property": ["Our DFT code, r²SCAN single point (36 atoms, 18 k-points): 64 s on 4 vCPUs (AMD EPYC 7R43).", "Our DFT code, HSE06 single point (36 atoms, 18 k-points): 6.5 min on 16 vCPUs (AMD EPYC).", "Our DFT code, r²SCAN single point with band energies (36 atoms, 36 k-points, bands at 4 k-points): 33 s on 4 vCPUs (Intel Xeon 6975P-C).", "Our DFT code, r²SCAN DFPT Γ-point phonons, permittivity and Born charges with their ground state (36 atoms, 32 k-points, further k-points of its own for the field's response): 10 s on one H100 GPU.", "pydefect, finite-size charge corrections, 19 runs: 2 to 12 s each on 4 vCPUs, summing to 86 s.", "Its runs, timed or not, include those on the perfect crystal, and the semilocal search for the defect's structures."]}}